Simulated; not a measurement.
{"formula": "Gd3BiO4Cl4", "space_group": "Amm2", "property": "Bader charges", "method": {"name": "r²SCAN, with Bader's analysis of the density", "program": "our DFT code", "known_error": "In our tests on over 100 crystals, our DFT code's and VASP's mean charges of an element differed by 0.01 e in the median, and by about 0.3 e at most, in perchlorates, where our DFT code's match a calculation with all the electrons."}, "notes": ["A Bader charge is not an oxidation state: in a salt it's usually smaller, and in an alloy it also counts how the atoms share the space.", "Our own script averages the atoms' charges, and gives any maximum of the density on a bond between two like atoms of a non-metal or metalloid to those atoms.", "The values leave out spin–orbit coupling.", "The remaining notes are on the crystal's structure and ground state.", "With spin–orbit coupling a gap in r²SCAN is usually too narrow, so it needn't be nearer the real one than the gap without.", "r²SCAN can choose the wrong magnetic order, or give one to a crystal that really has none."], "caution": "The crystal's structure or ground state is in some doubt; see the notes after the results.", "structure": {"cell": {"a": 3.901, "b": 7.824, "c": 14.085}, "sites": [["Gd", "2a", 0, 0, 0], ["Gd", "4e", 0.5, 0.2464, 0.1716], ["Bi", "2a", 0, 0, 0.5052], ["O", "2b", 0.5, 0, 0.0863], ["O", "2b", 0.5, 0, 0.5864], ["O", "4d", 0, 0.247, 0.5859], ["Cl", "2a", 0, 0, 0.2617], ["Cl", "2a", 0, 0, 0.7606], ["Cl", "4e", 0.5, 0.2314, 0.8997]], "relaxed_in": "r²SCAN", "starting_structure": "a calculated one, made by putting other elements into a structure from the Materials Project or the Crystallography Open Database and relaxing it with the learned potential PET-OMat"}, "values": {"mean_charges_e": {"Gd": 2.15, "Bi": 1.94, "O": -1.32, "Cl": -0.78}, "mean_basin_volumes_Å3": {"Gd": 15.1, "Bi": 18.6, "O": 12.0, "Cl": 25.7}}, "ground_state": {"method": "r²SCAN", "program": "our DFT code", "energy_above_hull_meV_per_atom": 0, "magnetic_order": "ferrimagnetic", "kind_of_order_is_decided_in_this_method": false}, "notes_on_the_results": {"notes": ["The remaining notes are on the crystal's structure and ground state.", "The magnetic order is undecided, since the lowest states are too close to rank with confidence.", "Without spin–orbit coupling, a wide gap in r²SCAN of an oxide of Bi is typically within about 10% of the measured edge of absorption."]}, "run_times": {"this_property": ["Our DFT code, r²SCAN single point with Bader charges (12 atoms, 168 k-points, spin-polarised): 2.9 min on 4 vCPUs (Intel Xeon)."]}}